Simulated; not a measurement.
{"series": "A free film of monoclinic (P2₁/c) HfO2 with (110) faces, 8 layers of cations thick, bare", "what_changes": "the strain", "about": "These values are gathered from the members' own records, and the series may have further members that aren't given here. A pair of members is compared in the methods that have both. The methods disagree on it if two put it in opposite orders, each by more than any stated margin, and it's otherwise too close to tell if one is within that margin. Signs are counted likewise. A percentage is null where the mean size is within the margin. Agreement between methods doesn't show that they're right.", "quantities": [{"quantity": "the mean surface energy of its two faces, in J/m²", "methods_and_checks": ["Single points, in VASP unless another code is named, on r²SCAN+rVV10 structures that the learned potential PET-MAD searched, at 0 K with static nuclei. One-shot HSE06 is HSE06's energy and levels on r²SCAN+rVV10's orbitals, without self-consistency. r²SCAN+rVV10's bare surface energies, as means over Wulff shapes, against 17 measured on oxides, nearly all by calorimetry on powders: 28% off on average (our mark is 25%), and 7 are too large in size; the changes between them are 79% off (mark 50%), and 37 of 49 go the right way. This missed our marks. The measurements disagree too: monoclinic ZrO2 has 3.45 J/m² by its heat of solution (Radha et al., 2009), and 1.93 by that of adsorbing water (Drazin and Castro, 2015). r²SCAN+rVV10's shifts of the outer atoms, against 18 from diffraction on TiO2, Al2O3, MgO and ZnO: 64% off on average (our mark is 40%), and 12 are too large in size; 16 of 18 have the right sign. This missed our marks. A search with twice the effort, from another seed, found a lower form, by over 0.02 J/m², in 0 of 40 bare films that keep their phase. The largest gain was 0.00 J/m², or 0% of their mean surface energy. The records give the forms so found, but a film with no such start may have missed as much."], "members": [{"member": "at -3% biaxial strain", "r²SCAN+rVV10": 2.085, "r²SCAN": 1.826, "PBEsol": 1.681, "LDA": 1.875, "one-shot HSE06": 1.662, "HSE06": 1.655}, {"member": "at -1.5% biaxial strain", "r²SCAN+rVV10": 1.981, "r²SCAN": 1.732, "PBEsol": 1.594, "LDA": 1.786, "one-shot HSE06": 1.575, "HSE06": 1.568}, {"member": "at its crystal's own lattice", "r²SCAN+rVV10": 1.9, "r²SCAN": 1.663, "PBEsol": 1.53, "LDA": 1.719, "one-shot HSE06": 1.516, "HSE06": 1.51}, {"member": "at +1.5% biaxial strain", "r²SCAN+rVV10": 1.839, "r²SCAN": 1.611, "PBEsol": 1.481, "LDA": 1.668, "one-shot HSE06": 1.471, "HSE06": 1.465}, {"member": "at +3% biaxial strain", "r²SCAN+rVV10": 1.787, "r²SCAN": 1.565, "PBEsol": 1.438, "LDA": 1.618, "one-shot HSE06": 1.428, "HSE06": 1.423}, {"member": "with its lattice free", "r²SCAN+rVV10": 1.865, "r²SCAN": 1.624, "PBEsol": 1.5, "LDA": 1.696, "one-shot HSE06": 1.478, "HSE06": 1.472}], "agreement": {"margin": 0.02, "all methods": {"on_each_member's_sign": {"agree": 6, "disagree": 0}, "on_each_pair's_order": {"agree": 14, "disagree": 0, "too_close_to_tell": 1}}, "r²SCAN against r²SCAN+rVV10": {"on_each_member's_sign": {"agree": 6, "disagree": 0}, "on_each_pair's_order": {"agree": 14, "disagree": 0, "too_close_to_tell": 1}, "mean_difference": -0.239, "mean_absolute_difference_as_percent_of_the_mean_size": 12.5, "mean_absolute_difference_in_changes_between_members_as_percent_of_their_mean_size": 12.9}, "PBEsol against r²SCAN+rVV10": {"on_each_member's_sign": {"agree": 6, "disagree": 0}, "on_each_pair's_order": {"agree": 14, "disagree": 0, "too_close_to_tell": 1}, "mean_difference": -0.372, "mean_absolute_difference_as_percent_of_the_mean_size": 19.5, "mean_absolute_difference_in_changes_between_members_as_percent_of_their_mean_size": 18.8}, "LDA against r²SCAN+rVV10": {"on_each_member's_sign": {"agree": 6, "disagree": 0}, "on_each_pair's_order": {"agree": 15, "disagree": 0}, "mean_difference": -0.182, "mean_absolute_difference_as_percent_of_the_mean_size": 9.6, "mean_absolute_difference_in_changes_between_members_as_percent_of_their_mean_size": 15.0}, "one-shot HSE06 against r²SCAN+rVV10": {"on_each_member's_sign": {"agree": 6, "disagree": 0}, "on_each_pair's_order": {"agree": 14, "disagree": 0, "too_close_to_tell": 1}, "mean_difference": -0.388, "mean_absolute_difference_as_percent_of_the_mean_size": 20.3, "mean_absolute_difference_in_changes_between_members_as_percent_of_their_mean_size": 22.4}, "HSE06 against r²SCAN+rVV10": {"on_each_member's_sign": {"agree": 6, "disagree": 0}, "on_each_pair's_order": {"agree": 14, "disagree": 0, "too_close_to_tell": 1}, "mean_difference": -0.394, "mean_absolute_difference_as_percent_of_the_mean_size": 20.6, "mean_absolute_difference_in_changes_between_members_as_percent_of_their_mean_size": 23.1}}}, {"quantity": "the film's energy over the compound's usual crystal, in meV per cation", "methods_and_checks": ["Single points, in VASP unless another code is named, on r²SCAN+rVV10 structures that the learned potential PET-MAD searched, at 0 K with static nuclei. One-shot HSE06 is HSE06's energy and levels on r²SCAN+rVV10's orbitals, without self-consistency. r²SCAN+rVV10's bare surface energies, as means over Wulff shapes, against 17 measured on oxides, nearly all by calorimetry on powders: 28% off on average (our mark is 25%), and 7 are too large in size; the changes between them are 79% off (mark 50%), and 37 of 49 go the right way. This missed our marks. The measurements disagree too: monoclinic ZrO2 has 3.45 J/m² by its heat of solution (Radha et al., 2009), and 1.93 by that of adsorbing water (Drazin and Castro, 2015). r²SCAN+rVV10's shifts of the outer atoms, against 18 from diffraction on TiO2, Al2O3, MgO and ZnO: 64% off on average (our mark is 40%), and 12 are too large in size; 16 of 18 have the right sign. This missed our marks. A search with twice the effort, from another seed, found a lower form, by over 0.02 J/m², in 0 of 40 bare films that keep their phase. The largest gain was 0.00 J/m², or 0% of their mean surface energy. The records give the forms so found, but a film with no such start may have missed as much."], "members": [{"member": "at -3% biaxial strain", "r²SCAN+rVV10": 652.0, "r²SCAN": 597.4, "PBEsol": 542.3, "LDA": 559.6, "one-shot HSE06": 549.1, "HSE06": 547.6}, {"member": "at -1.5% biaxial strain", "r²SCAN+rVV10": 585.4, "r²SCAN": 522.7, "PBEsol": 476.5, "LDA": 513.1, "one-shot HSE06": 476.5, "HSE06": 474.9}, {"member": "at its crystal's own lattice", "r²SCAN+rVV10": 561.5, "r²SCAN": 491.3, "PBEsol": 452.1, "LDA": 507.9, "one-shot HSE06": 447.9, "HSE06": 446.1}, {"member": "at +1.5% biaxial strain", "r²SCAN+rVV10": 577.4, "r²SCAN": 500.2, "PBEsol": 466.1, "LDA": 541.9, "one-shot HSE06": 459.3, "HSE06": 457.5}, {"member": "at +3% biaxial strain", "r²SCAN+rVV10": 628.8, "r²SCAN": 544.9, "PBEsol": 514.0, "LDA": 609.2, "one-shot HSE06": 505.8, "HSE06": 503.9}, {"member": "with its lattice free", "r²SCAN+rVV10": 551.1, "r²SCAN": 479.9, "PBEsol": 443.2, "LDA": 501.0, "one-shot HSE06": 436.8, "HSE06": 435.0}], "agreement": {"margin": 3.0, "all methods": {"on_each_member's_sign": {"agree": 6, "disagree": 0}, "on_each_pair's_order": {"agree": 13, "disagree": 2}}, "r²SCAN against r²SCAN+rVV10": {"on_each_member's_sign": {"agree": 6, "disagree": 0}, "on_each_pair's_order": {"agree": 15, "disagree": 0}, "mean_difference": -70.0, "mean_absolute_difference_as_percent_of_the_mean_size": 11.8, "mean_absolute_difference_in_changes_between_members_as_percent_of_their_mean_size": 26.7}, "PBEsol against r²SCAN+rVV10": {"on_each_member's_sign": {"agree": 6, "disagree": 0}, "on_each_pair's_order": {"agree": 15, "disagree": 0}, "mean_difference": -110.0, "mean_absolute_difference_as_percent_of_the_mean_size": 18.6, "mean_absolute_difference_in_changes_between_members_as_percent_of_their_mean_size": 5.9}, "LDA against r²SCAN+rVV10": {"on_each_member's_sign": {"agree": 6, "disagree": 0}, "on_each_pair's_order": {"agree": 13, "disagree": 2}, "mean_difference": -53.9, "mean_absolute_difference_as_percent_of_the_mean_size": 9.1, "mean_absolute_difference_in_changes_between_members_as_percent_of_their_mean_size": 66.9}, "one-shot HSE06 against r²SCAN+rVV10": {"on_each_member's_sign": {"agree": 6, "disagree": 0}, "on_each_pair's_order": {"agree": 15, "disagree": 0}, "mean_difference": -113.0, "mean_absolute_difference_as_percent_of_the_mean_size": 19.1, "mean_absolute_difference_in_changes_between_members_as_percent_of_their_mean_size": 18.0}, "HSE06 against r²SCAN+rVV10": {"on_each_member's_sign": {"agree": 6, "disagree": 0}, "on_each_pair's_order": {"agree": 15, "disagree": 0}, "mean_difference": -115.0, "mean_absolute_difference_as_percent_of_the_mean_size": 19.4, "mean_absolute_difference_in_changes_between_members_as_percent_of_their_mean_size": 18.4}}}, {"quantity": "the film's gap, in eV", "methods_and_checks": ["Single points, in VASP unless another code is named, on r²SCAN+rVV10 structures that the learned potential PET-MAD searched, at 0 K with static nuclei. One-shot HSE06 is HSE06's energy and levels on r²SCAN+rVV10's orbitals, without self-consistency. The crystals' ionisation energies in HSE06, one-shot or self-consistent, against 9 from photoemission on oxides and GaN: 7% off on average (our mark is 10%), and 3 are too large in size; the changes between them are 71% off (mark 50%), and 24 of 27 go the right way. This missed our marks. A search with twice the effort, from another seed, found a lower form, by over 0.02 J/m², in 0 of 40 bare films that keep their phase. The largest gain was 0.00 J/m², or 0% of their mean surface energy. The records give the forms so found, but a film with no such start may have missed as much. One-shot gaps are wider than self-consistent ones by 10% in TiO2, 32% in CeO2, and within 5% of them in our other compounds that had both."], "members": [{"member": "at -3% biaxial strain", "r²SCAN+rVV10": 4.21, "one-shot HSE06": 5.23, "HSE06": 5.1}, {"member": "at -1.5% biaxial strain", "r²SCAN+rVV10": 4.28, "one-shot HSE06": 5.29, "HSE06": 5.17}, {"member": "at its crystal's own lattice", "r²SCAN+rVV10": 4.31, "one-shot HSE06": 5.32, "HSE06": 5.19}, {"member": "at +1.5% biaxial strain", "r²SCAN+rVV10": 4.31, "one-shot HSE06": 5.32, "HSE06": 5.19}, {"member": "at +3% biaxial strain", "r²SCAN+rVV10": 4.3, "one-shot HSE06": 5.32, "HSE06": 5.19}, {"member": "with its lattice free", "r²SCAN+rVV10": 4.41, "one-shot HSE06": 5.43, "HSE06": 5.3}], "agreement": {"margin": 0.05, "all methods": {"on_each_member's_sign": {"agree": 6, "disagree": 0}, "on_each_pair's_order": {"agree": 9, "disagree": 0, "too_close_to_tell": 6}}, "one-shot HSE06 against r²SCAN+rVV10": {"on_each_member's_sign": {"agree": 6, "disagree": 0}, "on_each_pair's_order": {"agree": 9, "disagree": 0, "too_close_to_tell": 6}, "mean_difference": 1.02, "mean_absolute_difference_as_percent_of_the_mean_size": 23.6, "mean_absolute_difference_in_changes_between_members_as_percent_of_their_mean_size": 8.2}, "HSE06 against r²SCAN+rVV10": {"on_each_member's_sign": {"agree": 6, "disagree": 0}, "on_each_pair's_order": {"agree": 9, "disagree": 0, "too_close_to_tell": 6}, "mean_difference": 0.887, "mean_absolute_difference_as_percent_of_the_mean_size": 20.6, "mean_absolute_difference_in_changes_between_members_as_percent_of_their_mean_size": 7.3}}}, {"quantity": "the crystal's ionisation energy through the film's faces, as their mean, in eV", "methods_and_checks": ["Single points, in VASP unless another code is named, on r²SCAN+rVV10 structures that the learned potential PET-MAD searched, at 0 K with static nuclei. One-shot HSE06 is HSE06's energy and levels on r²SCAN+rVV10's orbitals, without self-consistency. The crystals' ionisation energies in HSE06, one-shot or self-consistent, against 9 from photoemission on oxides and GaN: 7% off on average (our mark is 10%), and 3 are too large in size; the changes between them are 71% off (mark 50%), and 24 of 27 go the right way. This missed our marks. A search with twice the effort, from another seed, found a lower form, by over 0.02 J/m², in 0 of 40 bare films that keep their phase. The largest gain was 0.00 J/m², or 0% of their mean surface energy. The records give the forms so found, but a film with no such start may have missed as much. One-shot gaps are wider than self-consistent ones by 10% in TiO2, 32% in CeO2, and within 5% of them in our other compounds that had both."], "members": [{"member": "at -3% biaxial strain", "r²SCAN+rVV10": 6.45, "one-shot HSE06": 7.19, "HSE06": 7.13}, {"member": "at -1.5% biaxial strain", "r²SCAN+rVV10": 6.31, "one-shot HSE06": 7.05, "HSE06": 6.98}, {"member": "at its crystal's own lattice", "r²SCAN+rVV10": 6.19, "one-shot HSE06": 6.93, "HSE06": 6.85}, {"member": "at +1.5% biaxial strain", "r²SCAN+rVV10": 6.14, "one-shot HSE06": 6.87, "HSE06": 6.8}, {"member": "at +3% biaxial strain", "r²SCAN+rVV10": 6.14, "one-shot HSE06": 6.87, "HSE06": 6.79}, {"member": "with its lattice free", "r²SCAN+rVV10": 6.24, "one-shot HSE06": 6.98, "HSE06": 6.91}], "agreement": {"margin": 0.05, "all methods": {"on_each_member's_sign": {"agree": 6, "disagree": 0}, "on_each_pair's_order": {"agree": 11, "disagree": 0, "too_close_to_tell": 4}}, "one-shot HSE06 against r²SCAN+rVV10": {"on_each_member's_sign": {"agree": 6, "disagree": 0}, "on_each_pair's_order": {"agree": 11, "disagree": 0, "too_close_to_tell": 4}, "mean_difference": 0.737, "mean_absolute_difference_as_percent_of_the_mean_size": 11.8, "mean_absolute_difference_in_changes_between_members_as_percent_of_their_mean_size": 3.8}, "HSE06 against r²SCAN+rVV10": {"on_each_member's_sign": {"agree": 6, "disagree": 0}, "on_each_pair's_order": {"agree": 11, "disagree": 0, "too_close_to_tell": 4}, "mean_difference": 0.665, "mean_absolute_difference_as_percent_of_the_mean_size": 10.6, "mean_absolute_difference_in_changes_between_members_as_percent_of_their_mean_size": 9.0}}}, {"quantity": "the mean surface stress, in N/m", "methods_and_checks": ["Single points, in VASP unless another code is named, on r²SCAN+rVV10 structures that the learned potential PET-MAD searched, at 0 K with static nuclei. One-shot HSE06 is HSE06's energy and levels on r²SCAN+rVV10's orbitals, without self-consistency. It hasn't been checked against measurements. A search with twice the effort, from another seed, found a lower form, by over 0.02 J/m², in 0 of 40 bare films that keep their phase. The largest gain was 0.00 J/m², or 0% of their mean surface energy. The records give the forms so found, but a film with no such start may have missed as much."], "members": [{"member": "at -3% biaxial strain", "r²SCAN+rVV10": -1.62}, {"member": "at -1.5% biaxial strain", "r²SCAN+rVV10": -0.94}, {"member": "at its crystal's own lattice", "r²SCAN+rVV10": -0.38}, {"member": "at +1.5% biaxial strain", "r²SCAN+rVV10": 0.03}, {"member": "at +3% biaxial strain", "r²SCAN+rVV10": -0.01}]}]}